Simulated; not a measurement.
{"formula": "SrSbS3", "space_group": "Pnma", "property": "Bader charges", "method": {"name": "r²SCAN, with Bader's analysis of the density", "program": "our DFT code", "known_error": "In our tests on over 100 crystals, our DFT code's and VASP's mean charges of an element differed by 0.01 e in the median, and by about 0.3 e at most, in perchlorates, where our DFT code's match a calculation with all the electrons."}, "notes": ["Sites are numbered by element in the order of the structure's list, and are given only where an element's atoms differ by 0.05 e or more.", "A Bader charge is not an oxidation state: in a salt it's usually smaller, and in an alloy it also counts how the atoms share the space.", "Our own script averages the atoms' charges, and gives any maximum of the density on a bond between two like atoms of a non-metal or metalloid to those atoms.", "Electrons between the atoms, as in an electride, count as an atom's unless the density has a maximum there.", "The values leave out spin–orbit coupling."], "structure": {"cell": {"a": 8.065, "b": 4.016, "c": 14.415}, "sites": [["Sr", "4c", 0.0898, 0.25, 0.1755], ["Sb", "4c", 0.3315, 0.25, 0.936], ["S", "4c", 0.1916, 0.25, 0.7833], ["S", "4c", 0.3547, 0.25, 0.5003], ["S", "4c", 0.4695, 0.25, 0.1147]], "relaxed_in": "r²SCAN", "starting_structure": "a calculated one from the Alexandria database"}, "values": {"mean_charges_e": {"Sr": 1.55, "Sb": 1.41, "S": -0.99}, "charges_of_unlike_sites_e": {"S1": -1.13, "S2": -0.93, "S3": -0.91}, "mean_basin_volumes_Å3": {"Sr": 18.4, "Sb": 18.0, "S": 26.8}}, "ground_state": {"method": "r²SCAN", "program": "our DFT code", "energy_above_hull_meV_per_atom": 68, "magnetic_order": "none"}, "run_times": {"this_property": ["Our DFT code, r²SCAN single point with Bader charges (20 atoms, 198 k-points): 24 s on 16 vCPUs (Intel Xeon)."]}}